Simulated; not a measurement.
{"formula": "Nb5Pd4P4", "space_group": "I4/m", "property": "plasma frequency and Fermi velocity", "method": {"name": "r²SCAN", "program": "The DFT code and BoltzTraP2 26.3.1", "known_error": "In our tests on 28 metals, its plasma frequencies missed the measured ones by 13% in the median and were mostly too high, most of all in the magnets Fe and FeSn, at 1.7 and 2.6 times the measured."}, "notes": ["BoltzTraP2 interpolated the bands from 404 irreducible k-points. The sums over the Fermi surface are at 300 K, without spin–orbit coupling. The plasma frequency is Drude's, unscreened. All electrons are taken to have one mean free path λ, which isn't calculated. Correlations that make electrons heavier are left out."], "values": {"plasma_frequency_eV": 2.59, "rms_fermi_velocity_1e5_m_per_s": 3.07, "resistivity_times_mean_free_path_1e-16_ohm_m2": 23.9, "lowest_plasma_frequency_eV": 2.55, "highest_plasma_frequency_eV": 2.67, "resistivity_times_mean_free_path_along_best_axis_1e-16_ohm_m2": 22.9, "resistivity_times_mean_free_path_along_worst_axis_1e-16_ohm_m2": 24.5}, "structure": {"cell": {"a": 10.383, "c": 3.623}, "sites": [["Nb", "2a", 0, 0, 0], ["Nb", "8h", 0.3125, 0.3778, 0], ["Pd", "8h", 0.1155, 0.5955, 0], ["P", "8h", 0.0594, 0.2437, 0]], "relaxed_in": "r²SCAN", "starting_structure": "a measured one from the Crystallography Open Database"}, "ground_state": {"method": "r²SCAN", "program": "dft", "energy_above_hull_meV_per_atom": 18, "magnetic_order": "none"}, "notes_on_the_results": {"notes": ["The plasma frequency is 2.55 eV in the ab plane and 2.67 along c, with a root mean square of 2.59.", "The resistivity times λ is 24.5 × 10⁻¹⁶ Ω m² in the ab plane and 22.9 along c, with a harmonic mean of 23.9."]}, "run_times": {"this_property": ["r²SCAN single point with band energies, 5 runs (13 atoms, 324 k-points): from 9 s (bands at 181 k-points) to 23 s (bands at 404 k-points) on 16 vCPUs (AMD EPYC), summing to 77 s.", "BoltzTraP2, band interpolation and Boltzmann transport, 3 runs (13 atoms, 6 bands): from 2 s (56 irreducible k-points) to 2 s (404 irreducible k-points) on 4 vCPUs (AMD EPYC), summing to 6 s.", "Together these used 21 vCPU-minutes."]}}